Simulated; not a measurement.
{"formula": "ScRh7", "space_group": "Fm-3m", "property": "relaxed structure and formation energy", "method": {"name": "r²SCAN", "program": "dft", "known_error": "On alloys and other crystals with few anions or none in our tests, it missed measured formation enthalpies by 0.05 eV per atom and volumes by 1.5% on average. Its competing phases and elements may have used one too. Put on one zero, their energies agreed within 0.13 meV per atom in nine of ten, but about one magnetic run in fifty ended in another state."}, "notes": ["A learned potential took the relaxation's first steps, and DFT finished it. No distortion of lower symmetry was looked for, except any that an order of spins or orbitals brings, so the crystal may be unstable against one.", "The hull is built from a list of measured and predicted phases of these elements, in the same method. Most of those were relaxed by a learned potential and then loosely by DFT, which in a few left the potential's cell as it was.", "In our tests the cohesive energies of 22 transition metals missed by 0.4 eV per atom on average, and a compound carries its elements' errors in proportion.", "The states at the Fermi level are averaged over about 0.1 eV.", "A label such as Rh1 counts that element's sites, in the structure's order.", "The formation energy is relative to hcp Sc (ferromagnetic in r²SCAN, unlike the real metal; the moments lower that metal by about 40 meV per Sc atom) and fcc Rh.", "Our list of phases has no other structure of this formula, so none was compared."], "structure": {"cell": {"a": 7.68}, "sites": [["Sc", "4a", 0, 0, 0], ["Rh", "4b", 0.5, 0.5, 0.5], ["Rh", "24d", 0, 0.25, 0.25]], "relaxed_in": "r²SCAN", "before_relaxation": {"source": "a calculated one from the Alexandria database", "space_group": "Fm-3m", "cell": {"a": 7.753}, "sites": [["Sc", "4a", 0, 0, 0], ["Rh", "4b", 0.5, 0.5, 0.5], ["Rh", "24d", 0, 0.25, 0.25]]}}, "values": {"formation_energy_eV_per_atom": -0.364, "energy_above_hull_meV_per_atom": 0, "cohesive_energy_eV_per_atom": 5.63, "band_gap_eV": 0.0, "states_at_fermi_level_per_eV_per_atom": 0.85, "unenhanced_sommerfeld_coefficient_mJ_per_K2_per_mol_of_atoms": 2.0, "density_g_per_cm3": 11.22, "volume_Å3_per_atom": 14.15, "magnetic_order": "none", "dimensions_of_bonding": 3, "is_polar": false, "nearest_neighbours_Å": {"Rh–Rh": 2.72, "Sc–Rh": 2.72}, "neighbours": {"Sc": "12 Rh at 2.72 Å [cuboctahedron]", "Rh1": "12 Rh at 2.72 Å [cuboctahedron]", "Rh2": "2 Sc at 2.72 Å and 10 Rh at 2.72 Å [cuboctahedron]"}, "lowest_mixture_of_other_formulas": [{"formula": "ScRh3", "space_group": "Pm-3m", "share_of_atoms": 0.5, "formation_energy_eV_per_atom": -0.646, "structure_is_from": "the Materials Project"}, {"formula": "Rh", "share_of_atoms": 0.5}], "energy_above_that_mixture_meV_per_atom": -41}, "notes_on_the_results": {"notes": ["The relaxed crystal is itself among the listed phases, one from Alexandria.", "No lower state came from starting with parallel or opposed spins."]}, "run_times": {"relaxation_and_ground_state": ["The learned potential PET-MAD, first guess at the structure, which DFT may not use (8 atoms): 17 s on 4 vCPUs (AMD EPYC).", "r²SCAN single point, 15 runs: from 5 s (8 atoms, 7×7×7 k-mesh, light settings) to 27 s (16 atoms, 216 k-points, spin-polarised, light settings) on 4 vCPUs, summing to 2.5 min.", "r²SCAN single point (16 atoms, 256 k-points, spin-polarised, light settings): 14 s on 16 vCPUs (AMD EPYC).", "r²SCAN relaxation (8 atoms, 7×7×7 k-mesh, 4 steps): 11 s on 4 vCPUs (AMD EPYC).", "r²SCAN single point with band energies (8 atoms, 7×7×7 k-mesh, bands at 72 k-points): 11 s on 4 vCPUs (AMD EPYC).", "Together these used 17 vCPU-minutes."]}}